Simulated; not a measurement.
{"formula": "TlSrNpBr6", "space_group": "P-31c", "property": "magnetic ground state among collinear orders", "method": {"name": "r²SCAN+rVV10", "program": "dft", "known_error": "On compounds of Ce, Yb and the actinides in our tests, it told rightly whether a magnet has a net moment or is an antiferromagnet in 29 of 41, and gave moments to 30 of 43 that have no magnetic order."}, "notes": ["The moments are spins alone, and a site's is that within a sphere whose radius is about 0.4 of its atom's shortest bond.", "A partly filled 5f shell has several states in r²SCAN, and a calculation can end in one that is up to 0.1 eV per atom above the lowest, with another gap and another ranking of the magnetic orders.", "The moments on neptunium are the spins alone, without the orbital moment, which opposes the spin and is usually as large or larger. The real moments on neptunium, and their order, may be quite different, or they may vanish.", "The fillings of the 5f orbitals in these states weren't compared, so some of the difference between them may not be a coupling of the spins.", "r²SCAN puts the filled 5f levels of neptunium too high and the empty ones too low, so the real gap may be much wider than r²SCAN's, as it was by 1.5 to 2 eV in our tests of three dioxides. The ground state leaves out spin–orbit coupling, which may narrow its gap."], "caution": "Some of these results are doubtful; see the notes after them.", "values": {"magnetic_order": "antiferromagnetic", "kind_of_order_is_decided_in_this_method": true, "net_moment_μB_per_formula_unit": 0.0, "site_moments_μB": {"Np": [3.76, -3.76]}, "list_of_orders": [{"order": "the ground state's order (spins opposed in 2/3 of the Np–Np pairs at 7.77 Å and 1/3 at 7.98 Å)", "energy_meV_per_magnetic_atom": -51}, {"order": "spins opposed in 2/3 of the Np–Np pairs at 7.77 Å and half at 7.98 Å", "energy_meV_per_magnetic_atom": -50}, {"order": "parallel spins", "energy_meV_per_magnetic_atom": 0}, {"order": "spins opposed in 2/3 of the Np–Np pairs at 7.77 Å and 2/3 at 7.98 Å", "energy_meV_per_magnetic_atom": 176}]}, "structure": {"cell": {"a": 7.732, "c": 13.336}, "sites": [["Tl", "2b", 0, 0, 0], ["Sr", "2c", "1/3", "2/3", 0.25], ["Np", "2d", "2/3", "1/3", 0.25], ["Br", "12i", 0.0135, 0.3709, 0.6265]], "relaxed_in": "r²SCAN+rVV10", "starting_structure": "a calculated one from the Alexandria database"}, "ground_state": {"method": "r²SCAN+rVV10", "program": "dft", "energy_above_hull_meV_per_atom": 78}, "notes_on_the_results": {"notes": ["By their coarse meshes of k-points, the list's energies can be several meV off.", "Spins are opposed in 2/3 of the Np–Np pairs at 7.73 Å and in 1/3 at 8.02 Å. The spins form (100) layers 2.2 to 4.5 Å apart, two up and two down. With its spins parallel, the net moment is 4.00 μB per formula unit, which counts the spin outside the spheres too.", "This is the lowest state found from six collinear starts. The list's distances and energies, per Np, are from rougher runs with fewer k-points, on the structure relaxed from parallel spins. With the two compared states relaxed and with the full k-points, this state lies 58 meV per Np below parallel spins. The list leaves out further states, from +546 up.", "In its magnetic order, a distortion strains the crystal by up to 0.8% and shifts atoms by up to 0.03 Å, which is averaged out in the structure that is given.", "Its bands and formation energy have no values with spin–orbit coupling, since the further runs for that didn't find the crystal's gap again, even without the coupling.", "The sizes of their spin moments in μB with the coupling, and in brackets without it, are: Np 3.63 (3.75)."]}}